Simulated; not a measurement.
{"material": "amorphous Hf₇₇Nb₂₃ oxide", "family": "optical oxide films and glasses", "design": {"base": "Hf", "second": "Nb", "second_percent": 23, "third": null, "third_percent": 0, "fourth": null, "fourth_percent": 0}, "nominal_atomic_percent": {"Hf": 24.72, "Nb": 7.38, "O": 67.9}, "method": "One cell of this glass, which learned potentials quenched from the melt and DFT then relaxed. One cell's values scatter about the glass's. Springs kept the hot anions from pairing. So fast a quench leaves more disorder than a real glass has, and the composition may really crystallise or unmix. VASP then calculated the cells in r²SCAN+rVV10 at one k-point, without spin. A cell counts as relaxed if no force is over 0.15 eV/Å. A learned potential proposes how the ions follow a strain or a field, and directions in which it slides are pinned. That can leave one cell's modulus a fifth too high. The moduli are Voigt's averages, an upper bound. Neighbours are counted within 1.32 times the cation's usual distance to its three nearest anions, and their means are over the cations. The mean bond length averages each kind of bond's median. The formation energy is from the elements' crystals and molecules, whose runs had their own cutoff and k-meshes, with no correction. The electrons' responses are plain r²SCAN's. The spectrum is of independent electrons on a finer mesh, with the empty bands raised by HSE06's shift. Tauc's line is fitted where α is 30,000 to 200,000 per cm, and no gap is given where it ends well below the cells' lowest transitions. The index is at 633 nm, from ε∞ in a finite field, with that spectrum's dispersion.", "check_against_measurements": {"summary": "Against measurements on dense films and bulk glasses of oxides and oxynitrides, this method's mean error, and its root-mean-square error in a change, were: density 1% low and 5% (45 cases); Young's modulus 18% low and 21% (29 cases); index 1% high and 3% (34 cases); dielectric constant κ 3% low and 37% (76 cases); Tauc gap 13% low and 23% (31 cases, and 1 with no value). Over amorphous materials of all sorts, they were 1% high and 2% for 50 bond lengths, and 1% high and 13% for 53 coordination numbers. No formation energy or thermal conductivity was compared.", "properties": {"density": {"bar": "met", "least_change_taken_as_resolved": "12%"}, "Young's modulus": {"bar": "missed, with an error in a change of 21% (23% among films), against a bar of 11% and 64% for predicting no change", "least_change_taken_as_resolved": "26%"}, "refractive index": {"bar": "missed, with an error in a change of 4.1% among films, against a bar of 3.5% and 19% for predicting no change", "least_change_taken_as_resolved": "7%"}, "dielectric constant κ": {"bar": "missed, with an error in a change of 37% (45% among films), against a bar of 15% and 90% for predicting no change", "least_change_taken_as_resolved": "57%"}, "Tauc gap": {"bar": "missed, with an error in a change of 23%, against a bar of 9% and 39% for predicting no change", "least_change_taken_as_resolved": "26%"}, "mean bond length": {"bar": "missed, with an error in a change of 2.7% among films, against a bar of 2% and 22% for predicting no change", "least_change_taken_as_resolved": "4%"}, "mean coordination number": {"bar": "missed, with an error in a change of 13% (15% among films), against a bar of 10% and 69% for predicting no change", "least_change_taken_as_resolved": "17%"}}}, "atoms_in_the_cell": {"Hf": 25, "Nb": 6, "O": 65}, "density_g_per_cm3": 8.506, "youngs_modulus_gpa": 129.005, "mean_coordination": 6.484, "mean_bond_length_angstrom": 2.089, "formation_energy_ev_per_atom": -3.549, "static_dielectric_constant": 20.443, "refractive_index": 2.136, "tauc_gap_ev": 4.512, "bulk_modulus_gpa": 101.693, "shear_modulus_gpa": 50.058, "electronic_dielectric_constant": 4.408, "hse06_gap_between_levels_at_gamma_ev": 4.519, "failures": [], "structure_from_the_learned_potential": {"cubic_cell_side_angstrom": 10.602, "positions_angstrom": {"Hf": [[5.226, 1.167, 1.372], [0.559, 8.789, 4.81], [6.779, 7.947, 5.487], [1.416, 6.089, 3.186], [3.78, 6.69, 5.831], [1.776, 3.963, 6.653], [7.692, 10.059, 3.172], [6.207, 1.734, 8.64], [0.741, 0.672, 7.666], [4.111, 9.542, 8.544], [4.25, 7.053, 0.318], [2.478, 1.085, 4.968], [1.353, 4.658, 10.591], [4.029, 4.28, 8.84], [10.41, 9.176, 1.656], [6.822, 6.98, 8.701], [1.152, 8.258, 8.77], [8.478, 6.181, 3.208], [8.358, 10.137, 7.147], [3.84, 3.907, 3.595], [5.664, 1.132, 5.477], [9.697, 6.458, 6.369], [6.476, 4.57, 6.068], [6.372, 4.5, 0.443], [9.582, 6.579, 10.565]], "Nb": [[7.355, 2.853, 2.947], [1.964, 1.522, 1.501], [9.383, 2.533, 5.159], [7.229, 9.691, 10.487], [3.594, 9.104, 3.461], [9.225, 3.771, 8.415]], "O": [[6.212, 1.013, 3.332], [7.182, 2.219, 1.169], [0.934, 2.863, 0.827], [8.441, 3.653, 6.469], [8.627, 10.128, 1.175], [5.392, 5.721, 9.38], [3.167, 5.442, 10.333], [8.652, 1.463, 3.628], [7.489, 4.706, 2.175], [8.161, 8.213, 9.778], [5.479, 3.479, 7.442], [3.638, 7.886, 2.054], [6.58, 2.991, 4.772], [2.176, 10.233, 8.615], [4.097, 10.474, 4.96], [2.297, 5.022, 4.866], [9.913, 4.522, 9.968], [2.382, 2.234, 3.241], [10.238, 2.259, 8.374], [5.231, 3.163, 2.321], [1.883, 10.061, 3.704], [5.328, 5.819, 1.404], [4.827, 0.601, 7.506], [0.942, 7.968, 2.73], [2.951, 8.181, 9.747], [1.27, 10.269, 5.986], [9.714, 9.615, 3.603], [7.619, 3.241, 9.13], [3.866, 10.579, 2.292], [2.135, 1.963, 6.814], [5.847, 6.459, 6.789], [0.763, 6.36, 9.385], [0.023, 8.409, 10.43], [0.063, 4.784, 7.094], [9.616, 0.879, 6.177], [3.751, 8.222, 7.173], [7.458, 7.987, 3.544], [4.96, 5.167, 4.77], [7.8, 6.067, 5.197], [10.152, 9.715, 8.138], [4.045, 2.456, 5.088], [6.281, 9.828, 1.594], [0.563, 2.852, 5.121], [5.574, 8.357, 9.852], [7.676, 5.856, 10.342], [2.094, 3.681, 8.811], [5.515, 0.322, 10.065], [7.164, 1.29, 6.872], [4.926, 8.033, 4.607], [2.399, 7.629, 4.587], [10.264, 6.362, 4.344], [8.993, 8.392, 5.98], [0.274, 5.66, 1.471], [8.912, 3.909, 3.824], [8.439, 5.972, 7.888], [3.429, 1.701, 0.468], [6.852, 8.715, 7.46], [7.023, 10.026, 5.178], [3.299, 5.253, 7.19], [7.777, 0.286, 9.082], [0.996, 0.032, 1.057], [5.205, 3.066, 10.012], [0.72, 7.591, 6.764], [2.659, 4.846, 2.249], [9.064, 7.4, 1.728]]}}, "structure_relaxed_by_dft": {"cubic_cell_side_angstrom": 10.576, "positions_angstrom": {"Hf": [[5.194, 1.174, 1.355], [0.52, 8.794, 4.818], [6.75, 7.925, 5.459], [1.42, 6.103, 3.187], [3.763, 6.676, 5.824], [1.779, 3.947, 6.661], [7.657, 10.029, 3.155], [6.2, 1.735, 8.603], [0.753, 0.671, 7.664], [4.112, 9.527, 8.547], [4.25, 7.024, 0.327], [2.467, 1.1, 4.964], [1.357, 4.632, 0.049], [4.013, 4.254, 8.837], [10.379, 9.168, 1.644], [6.801, 6.955, 8.679], [1.159, 8.231, 8.752], [8.472, 6.164, 3.193], [8.348, 10.107, 7.119], [3.819, 3.899, 3.576], [5.655, 1.135, 5.446], [9.675, 6.432, 6.342], [6.45, 4.56, 6.052], [6.372, 4.474, 0.432], [9.563, 6.571, 10.541]], "Nb": [[7.349, 2.844, 2.928], [1.975, 1.48, 1.509], [9.352, 2.518, 5.164], [7.212, 9.67, 10.453], [3.542, 9.085, 3.457], [9.21, 3.798, 8.409]], "O": [[6.177, 1.012, 3.314], [7.176, 2.197, 1.154], [0.931, 2.828, 0.861], [8.422, 3.658, 6.449], [8.593, 10.116, 1.166], [5.381, 5.686, 9.358], [3.162, 5.422, 10.316], [8.611, 1.439, 3.639], [7.485, 4.689, 2.163], [8.147, 8.191, 9.746], [5.464, 3.455, 7.422], [3.618, 7.85, 2.06], [6.57, 2.995, 4.746], [2.182, 10.2, 8.601], [4.089, 10.45, 4.911], [2.293, 5.026, 4.854], [9.896, 4.509, 9.978], [2.384, 2.245, 3.242], [10.199, 2.268, 8.319], [5.216, 3.153, 2.306], [1.838, 10.086, 3.685], [5.324, 5.786, 1.412], [4.834, 0.59, 7.469], [0.946, 7.98, 2.734], [2.957, 8.159, 9.742], [1.294, 10.24, 5.992], [9.668, 9.6, 3.58], [7.593, 3.26, 9.103], [3.797, 10.567, 2.252], [2.149, 1.958, 6.822], [5.827, 6.444, 6.77], [0.775, 6.334, 9.38], [0.019, 8.384, 10.4], [0.064, 4.781, 7.086], [9.622, 0.848, 6.142], [3.754, 8.195, 7.174], [7.438, 7.961, 3.529], [4.943, 5.154, 4.757], [7.784, 6.044, 5.18], [10.13, 9.688, 8.119], [4.04, 2.462, 5.083], [6.241, 9.803, 1.583], [0.568, 2.838, 5.134], [5.575, 8.321, 9.83], [7.661, 5.842, 10.31], [2.07, 3.676, 8.809], [5.494, 0.308, 10.025], [7.169, 1.303, 6.827], [4.898, 8.008, 4.59], [2.379, 7.648, 4.595], [10.247, 6.359, 4.333], [8.988, 8.378, 5.947], [0.249, 5.655, 1.501], [8.929, 3.876, 3.79], [8.42, 5.945, 7.866], [3.408, 1.711, 0.436], [6.851, 8.681, 7.433], [6.998, 9.996, 5.161], [3.311, 5.222, 7.178], [7.758, 0.293, 9.047], [0.987, 0.023, 0.994], [5.2, 3.031, 10.001], [0.723, 7.561, 6.753], [2.631, 4.835, 2.221], [9.036, 7.401, 1.724]]}}, "run_times": ["melt and quench on the learned potential PET-MAD-S 1.6 (with VASP's single points, to correct its pressure), 6 runs (96 to 103 atoms): 5,069 to 9,821 s each on 4 vCPUs (AMD EPYC).", "r²SCAN+rVV10 relaxation in VASP, 6 runs (96 to 103 atoms): 296 to 638 s each on 16 vCPUs (AMD EPYC, Intel Xeon).", "r²SCAN response to a field in VASP, 4 runs (96 to 103 atoms): 1,097 to 3,653 s each on 16 vCPUs (AMD EPYC, Intel Xeon).", "r²SCAN+rVV10 force constants in VASP, 4 runs (96 to 103 atoms): 542 to 704 s each on 16 vCPUs (AMD EPYC, Intel Xeon).", "r²SCAN+rVV10 elastic constants in VASP, 6 runs (96 to 103 atoms): 696 to 3,029 s each on 16 vCPUs (AMD EPYC, Intel Xeon).", "HSE06 levels in VASP, 4 runs (96 to 103 atoms): 191 to 381 s each on 16 vCPUs (AMD EPYC, Intel Xeon).", "r²SCAN optical spectrum in VASP, 4 runs (96 to 103 atoms): 609 to 1,246 s each on 16 vCPUs (AMD EPYC, Intel Xeon)."]}